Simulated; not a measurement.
{"formula": "BaYZn3CoO7", "space_group": "Cmc2_1", "property": "refractive index and optical absorption", "method": {"name": "r²SCAN+U by independent particles, moved to HSE06's gap, without excitons, local fields, phonons or spin–orbit coupling", "program": "dft", "known_error": "We have no test on magnets, and in our tests on 54 other crystals with direct gaps over 1.2 eV, it missed the refractive index measured below the gap by 3% on average."}, "notes": ["In a magnet one shift for all transitions is crude, and those within an ion's own shell, which colour many such crystals, are missing.", "The onsets share the error of HSE06's gap. In our tests on 44 magnetic insulators of 3d metals, HSE06 missed the measured gap, mostly an edge of absorption, by 0.7 eV on average, and was usually too wide.", "The remaining notes are on the crystal's structure and ground state.", "In our tests on oxides, the gap in r²SCAN with a U missed measured ones by 0.5 eV on average, and was about as often too wide as too narrow.", "r²SCAN+U can choose the wrong magnetic order, or give one to a crystal that really has none.", "With a U, an order of the d orbitals can distort a crystal far more than it really does."], "structure": {"cell": {"a": 6.314, "b": 11.074, "c": 10.251}, "sites": [["Ba", "4a", 0, 0.1833, 0], ["Y", "4a", 0, 0.1688, 0.3518], ["Zn", "4a", 0, 0.3297, 0.6714], ["Zn", "8b", 0.2416, 0.0819, 0.6696], ["Co", "4a", 0, 0.4991, 0.9223], ["O", "4a", 0, 0.0155, 0.2118], ["O", "4a", 0, 0.3429, 0.477], ["O", "4a", 0, 0.4997, 0.7357], ["O", "8b", 0.2305, 0.4073, 0.9769], ["O", "8b", 0.2455, 0.252, 0.224]], "relaxed_in": "r²SCAN+U (U = 2.3 eV on Co)", "starting_structure": "a calculated one from the Materials Project"}, "values": {"refractive_index_at_long_wavelengths": 1.94, "electronic_permittivity": 3.76, "refractive_index_at_589_nm": 2.0, "refractive_index_at_589_nm_by_polarisation": {"along a": 1.99, "along b": 2.02, "along c": 1.99}, "birefringence_at_long_wavelengths": 0.022, "birefringence_at_589_nm": 0.026, "abbe_number": 19, "onset_of_direct_absorption_at_1_per_μm_eV": 3.2, "onset_above_band_gap_eV": 0.33, "onset_of_direct_absorption_at_10_per_μm_eV": 3.78, "direct_absorption_at_589_nm_per_μm": 0, "efficiency_of_an_ideal_solar_cell_0.5_μm_thick_by_direct_absorption_percent": 3.3}, "ground_state": {"method": "r²SCAN+U", "program": "dft", "energy_above_hull_meV_per_atom": 14, "magnetic_order": "antiferromagnetic"}, "notes_on_the_results": {"notes": ["Every transition is moved up by 1.36 eV, which makes the least direct gap 2.88 eV, as in HSE06. That is also its band gap.", "The transition across r²SCAN+U's least direct gap is forbidden or nearly so: its Kane energy 2|p|²/m is under 0.01 eV. The first transition at that point whose mean Kane energy is 1 eV or more lies 1.47 eV higher.", "Direct absorption that is under 1 per μm, but can still matter in a thick piece, begins at the least direct gap of 2.88 eV.", "Some polarisation reaches 1 per μm at 2.98 eV, and at 3.21 eV all of them do, a spread of 0.22 eV. By axis, it is first reached at 2.98 eV along a, 3.21 eV along b and 3.20 eV along c. In between, the strongest absorption falls back to 0.62 per μm, at 3.07 eV.", "Up to 10 eV, the mean ε₂, smoothed by 0.1 eV, has peaks of 1.3 at 3.9 eV, 2.4 at 6.9 eV and 3.5 at 8.6 eV.", "Sunlight (AM1.5G) offers 2.6 mA/cm² above the band gap of 2.88 eV, of which a film 500 nm thick on a mirror, with no reflection at its front, absorbs 1.4. With only the radiative loss of a perfect absorber with that gap, a film's efficiency would be 3.3%.", "The remaining notes are on the crystal's structure and ground state.", "The crystal's relaxation began in space group P6_3mc with 26 atoms in the primitive cell, and didn't keep that symmetry."]}, "run_times": {"this_property": ["HSE06 single point with band energies (52 atoms, 12 k-points, bands at 4 k-points, spin-polarised): 2.0 min on 32 vCPUs (AMD EPYC).", "r²SCAN+U single point with independent-particle optics (52 atoms, 54 k-points, 446 bands, k·p interpolation between the k-points, spin-polarised): 5.7 min on 16 vCPUs (AMD EPYC).", "r²SCAN+U single point with independent-particle optics (52 atoms, 54 k-points, 1 k-point for the optics, 133 empty bands, spin-polarised): 5.4 min on 16 vCPUs (AMD EPYC).", "Together these used 4.1 vCPU-hours."]}}